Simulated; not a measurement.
{"formula": "Ti2AlN", "space_group": "P6_3/mmc", "property": "core-level shift in X-ray photoemission", "of": {"line": "N 1s", "reference": "TiN, in space group 225"}, "method": {"name": "r²SCAN without spin–orbit coupling, with a core electron lifted to the Fermi level on one atom in a supercell of 72 atoms, and the valence electrons relaxed (ΔSCF). Our own script subtracts the reference crystal's result", "program": "VASP 6.6.1", "known_error": "In our tests on 43 lines of metals it missed the measured shifts by 0.3 eV on average, and Pd's and Pt's in intermetallics were about 0.6 too high."}, "notes": ["A positive shift is a higher binding energy than the reference's. The initial-state part is from the level's depth in the ground state, and the screening part is positive where the hole is screened less well than in the reference. Satellites, vibrations and surfaces are left out.", "The level's depth is from the crystal's own cell, and the screening part from two runs of the supercell with the same settings, with the hole and without. There the hole's atom is a species of its own, and the others may have softer PAW files.", "The reference was calculated at its measured structure."], "values": {"binding_energy_from_the_fermi_level_eV": 397.35, "binding_energy_shift_eV": 0.18, "initial_state_part_eV": 0.04, "screening_part_eV": 0.14, "counted_from": "the Fermi level", "reference_counted_from": "the Fermi level"}, "structure": {"cell": {"a": 2.976, "c": 13.622}, "sites": [["Ti", "4f", "1/3", "2/3", 0.5856], ["Al", "2c", "1/3", "2/3", 0.25], ["N", "2a", 0, 0, 0]], "relaxed_in": "r²SCAN", "starting_structure": "a calculated one from the Materials Project"}, "ground_state": {"method": "r²SCAN", "program": "our DFT code", "energy_above_hull_meV_per_atom": 0, "magnetic_order": "none"}, "run_times": {"this_property": ["VASP, r²SCAN ground state with its core levels, 2 runs: 46 s (2 atoms, 22×22×22 k-mesh) and 76 s (8 atoms, 1,156 k-points) on 16 vCPUs (AMD EPYC).", "VASP, r²SCAN ΔSCF core-level binding energy from a ground state and a core-hole run, 2 runs: 6.1 min (54 atoms, 4×4×4 k-mesh) and 13 min (72 atoms, 48 k-points) on 16 vCPUs (AMD EPYC).", "Together these used 5.5 vCPU-hours.", "Its runs, timed or not, include those on its reference."]}}